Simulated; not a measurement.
{"formula": "YbTe", "space_group": "Fm-3m", "property": "relaxed structure and ground state", "method": {"name": "RPBE", "program": "dft", "in_general": "The crystal is relaxed with density functional theory in a plane-wave PAW code, using RPBE, a GGA functional, with spin. DFT starts from a learned potential's guess (PET-MAD or PET-OMat) where that lies near the starting structure, and from the starting structure too where the guess goes far. A few collinear magnetic orders are tried wherever a moment survives, and the relaxation keeps the starting symmetry unless such an order lowers it. All this is at 0 K, for perfectly ordered crystals, without zero-point energy, spin–orbit coupling, a Hubbard U or long-range dispersion forces."}, "notes": ["Yb's 4f electrons are in the valence. Functionals often place such levels poorly, and we haven't tested RPBE on them."], "structure": {"cell": {"a": 6.414}, "sites": [["Yb", "4a", 0, 0, 0], ["Te", "4b", 0.5, 0.5, 0.5]], "relaxed_in": "RPBE", "starting_structure": "a measured one from the Crystallography Open Database", "before_relaxation": {"space_group": "Fm-3m", "cell": {"a": 6.366}, "sites": [["Yb", "4a", 0, 0, 0], ["Te", "4b", 0.5, 0.5, 0.5]]}}, "values": {"volume_Å3_per_atom": 32.98, "density_g_per_cm3": 7.57, "formation_energy_eV_per_atom": -1.492, "band_gap_eV": 0.0, "magnetic_order": "none"}, "measured": ["Measured at an unlisted temperature: a = 6.366 Å (Colloques Internationaux du Centre National de la Recherche Scientifique 157, 397, 1967; COD 1540129). The relaxed volume is 2.3% larger."], "notes_on_the_results": {"notes": ["Relaxed YbTe: space group Fm-3m, 2 atoms in the primitive cell, 32.98 Å³ per atom, 7.57 g/cm³", "Neighbours: Yb has 6 Te at 3.21 Å [YbTe₆ octahedron]. Te has 6 Yb at 3.21 Å.", "Formation energy: −1.492 eV per atom, from fcc Yb (space group Fm-3m) and trigonal Te (space group P3_121).", "Magnetism: no moments. No lower state came from starting with parallel spins.", "Band gap (RPBE): none, so it is a metal. The density of states at the Fermi level, averaged over about 0.1 eV, is 0.33 per eV per atom."]}, "run_times": {"this_calculation": ["RPBE single point, 4 runs (2 atoms): from 1 s (9×9×9 k-mesh, light settings) to 10 s (9×9×9 k-mesh, spin-polarised, light settings) on 4 vCPUs (Intel Xeon), summing to 15 s.", "RPBE relaxation, 2 runs (2 atoms): 5 s (11×11×11 k-mesh, 4 steps) and 6 s (15×15×15 k-mesh, 2 steps) on 4 vCPUs (Intel Xeon).", "RPBE single point with band energies (2 atoms, 9×9×9 k-mesh, bands at 132 k-points): 2 s on 4 vCPUs (Intel Xeon).", "Together these used 1.9 vCPU-minutes."]}}